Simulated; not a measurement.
{"property": "capture of carriers at a defect's level", "host": "β-Ga₂O₃", "formula": "Ga2O3", "space_group": "C2/m", "defect": "Al on a site of Ga next to a vacancy of O", "symbol": "Al_Ga–v_O", "level": "(+1/0)", "lies_on": "site 2 of Ga's 2 kinds (6 O at a mean 2.00 Å in the crystal) and site 3 of O's 3 kinds (3 Ga at a mean 1.87 Å in the crystal)", "method": "Every value is calculated by DFT, and not measured, in our plane-wave PAW DFT code. Each is under its method's name: the screened hybrid HSE06; DD-r²SCAN, which is r²SCAN with a share of 1/ε∞ = 0.265 of unscreened exact exchange; the middle-range hybrid HISS; or plain r²SCAN, whose gap is too narrow. The cell has 170 sites, on r²SCAN's lattice, with one mean-value k-point and smooth cutoffs centred on 510 eV (HSE06 and HISS) and 540 eV (DD-r²SCAN and r²SCAN). Each charge's start came from a search of many sites, shapes and spins in r²SCAN and HSE06, on an earlier build. HSE06 relaxed those starts. To find two states that a downhill path joins, one charge's structure is then given the other charge and relaxed. Each method relaxed both states at those spins, and followed each along the line through the minima, with closed shells kept unpolarised. Lower electronic states were searched for at both minima's structures, and not at the other points. The points take a looser SCF tolerance than the default, which moved a test's energy by under 0.2 meV. Where the carrier leaves its orbital on the defect, the difference of the two curves is extended as a straight line. Levels have Kumagai and Oba's correction (Phys. Rev. B 89, 195205), and count from that method's own band edges. The ions beyond the cell are added, as a second vibration that a point charge displaces, to the relaxation energies, Huang–Rhys factors, light, barriers and cross-sections. Cross-sections follow Alkauskas, Yan and Van de Walle (Phys. Rev. B 90, 075202), on each method's anharmonic curves. All take HSE06's electron–phonon coupling with the bands within 26 meV of the edge, uncorrected for the cell's charge, and a point charge's Sommerfeld factor at HSE06's harmonic mean mass. That analysis is by our own code. There is no spin–orbit coupling, dispersion term, vibrational entropy or narrowing of the gap by vibrations.", "lab_check": {"result": "This kind missed most of the marks that were set before it was compared with measurements. Only its levels passed. The figures are HSE06's, mostly for Si, Ge and GaN, and no gate oxide or silicon nitride was checked.", "levels": "Passed in HSE06 and DD-r²SCAN, and missed in the other two. 55 of 57 were found, and missed by 0.13 eV on average (10% of the gap), and by up to 0.67. DD-r²SCAN's missed by 0.13, HISS's by 0.18 and r²SCAN's by 0.28. Differences within a host missed by 0.14 eV, which is 90% of their mean size, though those over 0.2 eV had the right sign in 93% of pairs. The only three in oxides (Ga₂O₃ and ZnO) were all about 0.4 eV too shallow (34 to 71% of their depth). HSE06's gaps of GaN and AlN are 8% too narrow, and the other hybrids' 5 to 16% too wide. Oxides' gaps may be further off.", "relaxation_energies": "Missed. 20 were too large by 0.17 eV on average (53% of the measured mean), as an offset and not a factor, and the other hybrids' were larger still. In GaN about 0.07 eV of that comes from how the measured ones are defined. Changes within a host were good to 28%, and those over 0.1 eV had the right sign in 96% of pairs. Ten phonon energies were 37% too low, largely as they leave out the ions beyond the cell.", "light": "Missed. All 16 energies were too low, by 0.45 eV on average (17%; DD-r²SCAN's missed by 12% and HISS's by 11%) and by up to 1.3 in ZnO, though changes over 0.2 eV within a host all had the right sign. Ten widths in GaN were within 11% on average, but their order was unreliable.", "cross_sections": "Missed badly. 30 of 44 got a value. The 16 that release under three times their relaxation energy were off by a median factor of 10, and by up to 10⁵. The other 14 were off by a median factor of about 6,000, and by up to 10¹⁰ or more, nearly all too low, as were all 7 at attractive centres.", "barriers": "Missed. The cross-sections' own had a value for only 11, which missed by 0.02 eV on average, or as much as their size. Of the 16 classical barriers on the curves, 8 were under 0.1 eV, and the rest were 0.12 to 2.3 eV. So a high barrier or a small cross-section here doesn't show that the real capture is slow."}, "known_error": "A random sample, of 69 levels of 25 defects, was repeated in HSE06 in a cell about twice as large, at one k-point. In gaps over 2 eV the levels moved by 0.3% of the gap on average, the relaxation energies by 1.5% of their mean and the barriers by 5% of theirs. In narrower gaps those were 1.3%, 7% and 27%, the last mostly in a few cases. Cross-sections typically moved under twofold, but at worst by over 10⁵ (in Ge). By the later, fuller set of those repeats, about one in nine distances between the minima, and one in seven Huang–Rhys factors, moved by 10% or more. Searching 26 crossings in all coordinates changed their barriers by about 20% of their mean, and lowered 5 by over 0.1 eV. In a small cell, VASP's HSE06 repeated 172 sums of the two relaxation energies to 0.3% of their mean in the wider gaps, and to 0.5% in the narrower. In one more it ended in another electronic state, and was 55% higher. A barrier that rests on an extended curve is rough. Searching 61 defects again, with three times the random moves, found a lower state at 7 of their 183 stable charges (4%).", "definitions": "Q is the mass-weighted distance along the straight line from the higher charge's minimum (x = 0) to the lower's (x = 1). A charge's relaxation energy is its energy at the other's structure above its own minimum. Its phonon energy is from the cell's curvature along Q about that minimum, and its Huang–Rhys factor counts the phonons in its relaxation. A barrier on the curves is the least classical energy at which the two states meet, with the carrier at its band's edge. Tunnelling or a crossing off the line can make a real activation energy far lower, and a repulsive centre's field adds to it. Marcus's is (released − λ)²/4λ, for the mean relaxation energy λ, where the two are within twofold. A capture is inverted if it releases more than the final charge's relaxation energy. Light's energies are vertical ones, between the level and that band's edge. They're given where they lie in the gap and both charges keep the carrier on the defect, and don't show that it glows. A width is at half height, for a Gaussian. It takes one vibration along the line for all those in the cell, and so is narrower than they would give wherever soft and stiff ones both take part. A cross-section is for direct capture by many phonons alone, into one final structure, and is the coefficient over √(3kT/m), with the density-of-states mass. It leaves out capture through excited or hydrogen-like states, other vibrations, Auger capture and light, so a real one can be far larger. The carrier is taken to be in its band, though many oxides trap holes by themselves. A host's atom between the sites, with an empty site beside it, has sometimes just swung aside by about 1 Å, with its bonds whole. A small v is a vacancy.", "notes_with_values_in_HSE06_unless_they_name_another_method": ["In this host HSE06 traps a hole with no defect, about 0.24 eV from its band's edge. So a defect binds one only by as much as its level is deeper than that.", "Some of these results are doubtful; see the notes after them."], "band_gap_eV": {"HSE06": 4.21, "DD-r²SCAN": 5.54, "HISS": 5.39, "r²SCAN": 3.02}, "level_above_valence_band_eV": {"HSE06": 2.02, "DD-r²SCAN": 2.82, "HISS": 2.71, "r²SCAN": 1.17}, "distance_between_the_minima_u½Å": {"HSE06": 3.38, "DD-r²SCAN": 3.47, "HISS": 3.52, "r²SCAN": 3.25}, "longest_move_of_an_atom_Å": {"HSE06": 0.25, "DD-r²SCAN": 0.26, "HISS": 0.26, "r²SCAN": 0.24}, "part_of_each_relaxation_energy_from_ions_beyond_the_cell_eV": 0.3, "states": [{"charge": 1, "net_spin_μB": 1, "structure_in_HSE06": "One Al lies on a 6-fold site of Ga, with 5 O at 1.80 to 1.96 Å. A 3-fold site of O is empty, 2.21 Å from the Al.", "relaxation_energy_eV": {"HSE06": 1.26, "DD-r²SCAN": 1.38, "HISS": 1.44, "r²SCAN": 1.09}, "phonon_energy_meV": {"HSE06": 25, "DD-r²SCAN": 26, "HISS": 26, "r²SCAN": 24}, "Huang_Rhys_factor": {"HSE06": 42.0, "DD-r²SCAN": 45.0, "HISS": 47.0, "r²SCAN": 36.0}}, {"charge": 0, "net_spin_μB": 0, "structure_in_HSE06": "One Al lies on a 6-fold site of Ga, with 5 O at 1.82 to 1.96 Å. A 3-fold site of O is empty, 2.17 Å from the Al. Of the host's other atoms, these have drawn together: Ga–Ga from 3.04 to 2.51 Å.", "relaxation_energy_eV": {"HSE06": 1.41, "DD-r²SCAN": 1.52, "HISS": 1.59, "r²SCAN": 1.29}, "phonon_energy_meV": {"HSE06": 32, "DD-r²SCAN": 32, "HISS": 33, "r²SCAN": 31}, "Huang_Rhys_factor": {"HSE06": 39.0, "DD-r²SCAN": 41.0, "HISS": 43.0, "r²SCAN": 35.0}}], "electron_capture": {"reaction": "Al_Ga–v_O(+1) + e⁻ → Al_Ga–v_O(0)", "centre": "attractive", "energy_released_eV": {"HSE06": 2.19, "DD-r²SCAN": 2.72, "HISS": 2.68, "r²SCAN": 1.85}, "barrier_rests_on_an_extended_curve_in": "DD-r²SCAN and HISS", "barrier_on_the_curves_eV": {"r²SCAN": 0.07}, "Marcus's_barrier_eV": {"HSE06": 0.14, "DD-r²SCAN": 0.28, "HISS": 0.22, "r²SCAN": 0.09}, "emitted_light_eV": {"HSE06": 0.78, "DD-r²SCAN": 1.21, "HISS": 1.09, "r²SCAN": 0.56}, "its_width_at_0_K_eV": {"HSE06": 0.54, "DD-r²SCAN": 0.55, "HISS": 0.57}, "absorbed_light_that_frees_the_carrier_eV": {"HSE06": 3.45, "DD-r²SCAN": 4.1, "HISS": 4.12, "r²SCAN": 2.94}, "doubts_on_the_cross_section": "A value over 1.6e-13 cm² passes what s-wave scattering allows at 300 K, so it only shows that the capture is very fast.", "direct_multiphonon_cross_section_at_300_K_cm²": {"HSE06": 5.3e-14, "DD-r²SCAN": 1.1e-15, "HISS": 5.5e-15, "r²SCAN": 2e-13}, "its_range_among_the_hybrids_in_decades": 1.7, "in_HSE06": {"coupling_eV_per_u½Å": 0.11, "coupling_taken_at": "Al_Ga–v_O(0)", "Sommerfeld_factor_at_300_K": 7.7, "coefficient_at_300_K_cm³_per_s": 1.2e-06, "cross_section_cm²": {"150 K": 3.6e-14, "450 K": 7.3e-14}, "its_activation_energy_near_300_K_eV": 0.02}}, "hole_capture": {"reaction": "Al_Ga–v_O(0) + h⁺ → Al_Ga–v_O(+1)", "centre": "neutral", "energy_released_eV": {"HSE06": 2.02, "DD-r²SCAN": 2.82, "HISS": 2.71, "r²SCAN": 1.17}, "barrier_rests_on_an_extended_curve_in": "r²SCAN", "barrier_on_the_curves_eV": {"r²SCAN": 0.0}, "Marcus's_barrier_eV": {"HSE06": 0.09, "DD-r²SCAN": 0.32, "HISS": 0.23, "r²SCAN": 0.0}, "emitted_light_eV": {"HSE06": 0.76, "DD-r²SCAN": 1.44, "HISS": 1.27, "r²SCAN": 0.08}, "its_width_at_0_K_eV": {"HSE06": 0.51, "DD-r²SCAN": 0.53, "HISS": 0.54}, "absorbed_light_that_frees_the_carrier_eV": {"HSE06": 3.43, "DD-r²SCAN": 4.34, "HISS": 4.3, "r²SCAN": 2.46}, "direct_multiphonon_cross_section_at_300_K_cm²": {"HSE06": 1.1e-16, "DD-r²SCAN": 4.1e-20, "HISS": 6.9e-19, "r²SCAN": 4.5e-15}, "its_range_among_the_hybrids_in_decades": 3.4, "in_HSE06": {"coupling_eV_per_u½Å": 0.0096, "coupling_taken_at": "Al_Ga–v_O(+1)", "Sommerfeld_factor_at_300_K": 1.0, "coefficient_at_300_K_cm³_per_s": 6.4e-10, "cross_section_cm²": {"150 K": 6.7e-17, "450 K": 1.8e-16}, "its_activation_energy_near_300_K_eV": 0.03}}, "agreement_between_methods": {"the_level_lies": {"in the gap's lower half": "HSE06 and r²SCAN", "in the gap's upper half": "DD-r²SCAN and HISS"}, "the_lower_barrier_on_the_curves_is": {"neither, within 0.05 eV or both too high": "HSE06", "the electron's": "DD-r²SCAN and HISS", "the hole's": "r²SCAN"}, "the_electron's_capture_is": {"inverted": "HSE06, DD-r²SCAN, HISS and r²SCAN"}, "the_hole's_capture_is": {"inverted": "HSE06, DD-r²SCAN, HISS and r²SCAN"}, "range_of_λ_among_the_hybrids_as_percent_of_its_mean": 13}, "atoms_in_HSE06": {"orbital_that_takes_the_carrier": "By Löwdin's projections at x = 0.5 and one k-point, which can make like atoms differ, it has 27% on Ga2 (mostly p), 26% on Ga1 (mostly p), 6% on O7 (mostly p), 6% on O8 (mostly p) and 5% on O10 (mostly p), and 5% on the half of the atoms that is furthest from the defect.", "bonds_and_near_distances_that_change_most_Å_from_+1_to_0": ["Ga2–Ga1 2.922 → 2.507", "Ga2–Al1 3.628 → 3.381", "Ga1–Al1 3.628 → 3.383", "Ga1–O11 1.843 → 1.932", "Ga2–O10 1.843 → 1.931", "Ga2–O8 1.812 → 1.880", "Ga1–O7 1.811 → 1.879", "Ga2–O9 1.845 → 1.899"], "shortest_distances_between_a_vacancy's_neighbours_Å": ["Ga–Ga 2.92 → 2.51 (3.04 in the perfect crystal)", "Ga–Al 3.63 → 3.38 (3.33 in the perfect crystal)", "Ga–Al 3.63 → 3.38 (3.33 in the perfect crystal)"], "columns": "atom | place at x = 0, in Å from the defect's middle | move to x = 1, in Å | moments at x = 0 and 1, in μB | Bader charges likewise", "nearest_atoms": ["Al1 | 1.09 0.00 0.21 | -0.04 0.00 -0.01 | 0.04 0.00 | 2.56 2.56", "O1 | 2.79 0.00 0.79 | -0.02 0.00 0.00 | 0.00 0.00 | -1.47 -1.47", "O2 | 1.04 1.40 -0.98 | 0.05 0.01 -0.01 | 0.01 0.00 | -1.47 -1.47", "O3 | 1.04 -1.40 -0.98 | 0.04 -0.01 -0.01 | 0.01 0.00 | -1.47 -1.47", "Ga1 | -2.16 1.46 -0.51 | 0.14 -0.21 0.03 | 0.27 0.00 | 1.61 1.36", "Ga2 | -2.15 -1.46 -0.52 | 0.14 0.21 0.04 | 0.27 0.00 | 1.61 1.35", "O4 | 0.67 -1.41 1.49 | 0.00 0.00 0.01 | 0.01 0.00 | -1.44 -1.44", "O5 | 0.67 1.42 1.49 | 0.00 0.00 0.00 | 0.01 0.00 | -1.44 -1.44", "O6 | -1.65 0.00 2.39 | -0.01 0.00 0.07 | 0.02 0.00 | -1.35 -1.35", "O7 | -2.53 1.50 -2.29 | 0.00 0.01 0.02 | 0.06 0.00 | -1.32 -1.34", "O8 | -2.54 -1.50 -2.29 | 0.00 -0.01 0.02 | 0.06 0.00 | -1.32 -1.34", "O9 | -1.12 -2.95 -0.20 | 0.01 0.06 0.00 | 0.01 0.00 | -1.32 -1.33", "O10 | -3.43 -1.50 0.81 | 0.00 -0.02 0.00 | 0.05 0.00 | -1.33 -1.35", "O11 | -3.44 1.50 0.81 | 0.00 0.01 0.00 | 0.05 0.00 | -1.33 -1.35"]}, "curves_in_HSE06": {"columns": "x | Q in u½Å | the cell's energy in eV above its own minimum, of Al_Ga–v_O(+1) | of Al_Ga–v_O(0). Brackets mark a point that the curve leaves out, as one charge's electrons are changing their state there or before it, and a dash one that wasn't obtained.", "points": ["-2.11 | -7.13 | 2.186 | –", "-1.37 | -4.64 | 1.326 | (3.834)", "-0.85 | -2.89 | 0.574 | (2.941)", "-0.39 | -1.33 | 0.129 | 1.951", "0.00 | 0.00 | 0.000 | 1.118", "0.25 | 0.84 | 0.056 | 0.665", "0.50 | 1.69 | 0.230 | 0.311", "0.75 | 2.53 | 0.529 | 0.081", "1.00 | 3.38 | 0.959 | 0.000", "1.33 | 4.49 | 1.734 | 0.162", "1.63 | 5.50 | (2.621) | 0.626", "1.91 | 6.47 | (3.512) | 1.432", "2.19 | 7.42 | – | 2.642"]}, "host_crystal": {"primitive_cell_Å": ["0.0000 3.0398 0.0000", "-1.3888 0.0000 5.6410", "6.1283 -1.5199 0.0022"], "supercell_matrix": [[-2, -2, -1], [-4, 1, 0], [1, -1, -2]], "nearest_image_Å": 12.6, "means_over_directions_in_r²SCAN": {"optical_permittivity": 3.78, "static_permittivity": 11.0, "mean_longitudinal_optical_phonon_meV": 80}, "masses_of_one_band_and_valley_in_HSE06": {"electron": {"density_of_states": 0.27, "harmonic_mean": 0.27}, "hole": {"density_of_states": 3.7, "harmonic_mean": 3.6}}}, "notes_on_the_results": {"notes_with_values_in_HSE06_unless_they_name_another_method": ["This Al_Ga–v_O(+1) lies 0.19 eV above the lowest that was found at that charge, which lies on site 1 of O's 3 kinds (3 Ga at a mean 1.91 Å in the crystal) and site 2 of Ga's 2 kinds (6 O at a mean 2.00 Å in the crystal). The level between the two charges' lowest states, which needs a change of site, is at 2.21 eV from the valence band's edge.", "Al_Ga–v_O(+1) is never the lowest charge if another defect of the same atoms counts at +2 (a negative U), by at least 0.65 eV: +2 and 0 are equal at 2.85 eV from the valence band's edge, though their lowest states and its own aren't all on one kind of site.", "In the search for starts this pair at +1 and 0 lay above its separated parts at every Fermi level, so there it isn't bound, and would last only while they can't move."]}, "run_times": ["HSE06 relaxation and search for lower electronic states in our DFT code, 4 runs (169 atoms): 22 to 35 s each on one H100.", "HSE06 in our DFT code: both charges' relaxations, the points of both curves, and the searches for lower electronic states (169 atoms): 178 s on one H100.", "HSE06 relaxation of the perfect supercell, and band edges in the primitive cell, in our DFT code (170 atoms): 19 s on one H200.", "HSE06 electron–phonon couplings with the band edges in our DFT code (169 atoms): 175 s on one H100.", "DD-r²SCAN in our DFT code: both charges' relaxations, the points of both curves, and the searches for lower electronic states (169 atoms): 226 s on one H100.", "DD-r²SCAN relaxation of the perfect supercell, and band edges in the primitive cell, in our DFT code (170 atoms): 17 s on one H200.", "HISS in our DFT code: both charges' relaxations, the points of both curves, and the searches for lower electronic states (169 atoms): 297 s on one H100.", "HISS relaxation of the perfect supercell, and band edges in the primitive cell, in our DFT code (170 atoms): 51 s on one H200.", "r²SCAN in our DFT code: both charges' relaxations, the points of both curves, and the searches for lower electronic states (169 atoms): 858 s on 32 vCPUs (AMD EPYC 9755).", "r²SCAN relaxation of the perfect supercell, and band edges in the primitive cell, in our DFT code (170 atoms): 20 s on 32 vCPUs (AMD EPYC)."]}